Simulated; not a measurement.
{"formula": "InAl3P4", "space_group": "P-43m", "property": "point defect", "of": {"defect": "P on In's site"}, "method": {"name": "r²SCAN supercell at one k-point, searched from several starting structures in PBEsol, corrected for its size, and set against HSE06's band edges, with the energies of the states that are stable or nearly so from a larger supercell of 96 atoms", "program": "VASP 6.6.1, with our DFT code for the band edges and the permittivity, and pydefect 0.10.1 for the correction", "known_error": "This sort of defect wasn't checked systematically, but donors' levels deeper than 0.1 eV were 0.4 eV from measured ones on average, and anion vacancies' 0.6 eV; formation energies were 0.5 eV off for Schottky and Frenkel pairs, nearly all in halides, and a like calculation of neutral oxygen vacancies was 0.8 eV off; those tests had no larger supercell."}, "notes": ["The remaining notes are on the crystal's structure and ground state.", "The gap in r²SCAN is typically 20 to 30% too narrow, by our tests."], "caution": "Some of these results are doubtful; see the notes after them.", "values": {"host_band_gap_eV": 2.41, "stable_charges": [2, 1, 0, -1], "transition_levels": [{"charges": "+2/+1", "above_valence_band_eV": 1.21, "below_conduction_band_eV": 1.2}, {"charges": "+1/0", "above_valence_band_eV": 1.6, "below_conduction_band_eV": 0.81}, {"charges": "0/-1", "above_valence_band_eV": 2.15, "below_conduction_band_eV": 0.25}], "formation_energy_with_fermi_level_at_valence_band_top_eV": {"+2": -0.8, "+1": 0.41, "0": 2.0, "-1": 4.16, "-2": 6.85}, "formation_energy_with_fermi_level_in_mid_gap_eV": 1.61, "growth_for_these_energies": {"favours_the_defect": "most", "chemical_potentials_from_elements_at_0_K_eV": {"P": 0.0, "In": -0.76}, "in_equilibrium_with": ["the phases into which the crystal would decompose, in its place", "elemental P", "solid AlP from the Materials Project"]}, "opposite_growth": {"chemical_potentials_from_elements_at_0_K_eV": {"P": -0.76, "In": 0.0}, "in_equilibrium_with": ["the phases into which the crystal would decompose, in its place", "elemental In", "solid AlP from the Materials Project"], "adds_to_formation_energy_eV": 1.51}, "unpaired_electrons": {"+2": 0, "+1": 1, "0": 0, "-1": 1}, "capture_of_a_carrier": {"charge_before": 1, "captures": "hole", "zero_phonon_line_eV": 1.21, "relaxation_energy_eV": 0.24, "mean_phonon_energy_meV": 39, "huang_rhys_factor": 6.1, "classical_barrier_to_nonradiative_capture_eV": 0.98, "emission_peak_if_radiative_eV": 0.97, "emission_width_at_300_K_eV": 0.28}}, "structure": {"cell": {"a": 5.58}, "sites": [["In", "1a", 0, 0, 0], ["Al", "3c", 0, 0.5, 0.5], ["P", "4e", 0.261, 0.261, 0.261]], "relaxed_in": "r²SCAN", "starting_structure": "an ordered model of a disordered alloy, made by putting other elements into a structure from the Materials Project or the Crystallography Open Database and relaxing it with the learned potential PET-OMat"}, "ground_state": {"method": "r²SCAN", "program": "our DFT code", "energy_above_hull_meV_per_atom": 12, "magnetic_order": "none"}, "notes_on_the_results": {"notes": ["Charges from +2 to −2 were calculated, in a supercell of 48 atoms whose images lie 9.7 Å apart. There, at one mean-value k-point, away from Γ, VASP relaxed 14 defect structures with PBEsol, and then, with r²SCAN, the best at each charge that the defect held. A relaxation stops, often at its first step in the second functional, once it is predicted to gain under 4 meV more in the first or 8 meV in the second, and that gain is counted. One that runs out of steps may have up to 50 meV left. The size correction (after Kumagai and Oba) uses a static permittivity of 10.2.", "Aligned by the mean electrostatic potential, HSE06's valence-band top lies 0.30 eV below r²SCAN's, and its conduction-band bottom 0.05 eV above r²SCAN's, whose gap is 2.06 eV with the supercell's settings. Unless it is said below, a deep level stays put while those edges move, so its depth changes by that edge's shift.", "With r²SCAN, VASP also relaxed the states that are stable or nearly so in a larger supercell, of 96 atoms whose images lie 13.7 Å apart, and corrected them likewise. That changed their energies by +0.09 eV at +2, +0.03 eV at +1, −0.01 eV at 0, −0.02 eV at −1 and +0.03 eV at −2. The results include those changes, while the structures, the relaxation that follows a capture and any other state's energy are the first cell's. Counting from the valence-band top, the first cell alone gave (+2/+1) at 1.27 eV; (+1/0) at 1.64 eV; (0/−1) at 2.16 eV.", "At a charge of +2, it has 4 P at 2.25 Å, where In had 4 P at 2.52 Å. At a charge of +1, with one unpaired electron and 79% of the atoms' spin on five P, it has 4 P at 2.34 Å, where In had 4 P at 2.52 Å. At a charge of 0, it has 4 P at 2.41 to 2.45 Å, where In had 4 P at 2.52 Å. At a charge of −1, with one unpaired electron and 68% of the atoms' spin on three P, it has 3 P at 2.29 to 2.35 Å, where In had 4 P at 2.52 Å, and lies 1.0 Å off the site.", "These energies put the crystal 12 meV per atom above its competing phases of other formulas, which is within the functional's error, so it is taken as level with them, which narrows the chemical potentials' range or fixes them.", "At a charge of +1 the defect can capture a hole from the valence-band top, which frees 1.21 eV. The atoms then move, by 1.5 amu^½ Å in mass-weighted distance, and give 0.24 eV to phonons, so the emission peaks at 0.97 eV. Of that relaxation, 0.05 eV is the correction for the cell's size, mostly for the ions' polarisation beyond it. The motion and its forces are only those within the cell. By the forces that set off that motion, the phonons' mean energy is 39 meV, and so the Huang–Rhys factor is 6.1. That makes the band 0.23 eV wide at half its height in the cold, and 0.28 eV at 300 K. The two states' parabolas cross 0.98 eV up, which is the classical barrier to capture without light. Any error in HSE06's gap passes into these energies. Stiff modes rule the phonons' mean energy, so the Huang–Rhys factor is a lower bound. In our tests in GaN, this method's emission peaks were 0.15 to 0.9 eV too low.", "With the Fermi level less than 0.40 eV above the valence-band top its energy is below zero, so it would form until it had pushed the Fermi level back.", "Only the nearest neighbours are listed, so longer bonds may be left out. HSE06 often makes so wide a gap too narrow, by a few tenths of an eV or, in the widest, by over 2 eV, so levels may lie further from one edge or both than is given, and one just inside the true gap may be missed. The edges' error also passes into the formation energies of charged states, and of those with a shallow or localised carrier."]}, "run_times": {"this_property": ["Our DFT code, r²SCAN single point (8 atoms, 54 k-points): 6 s on 4 vCPUs (AMD EPYC).", "Our DFT code, HSE06 single point (8 atoms, 54 k-points): 10 s on 16 vCPUs (AMD EPYC).", "Our DFT code, r²SCAN single point with band energies (8 atoms, 108 k-points, bands at 4 k-points): 5 s on 4 vCPUs (AMD EPYC).", "Our DFT code, r²SCAN DFPT Γ-point phonons, permittivity and Born charges with their ground state (8 atoms, 5×5×5 k-mesh, 5×5×5 k-mesh for the density and further k-points of its own for the field's response): 13 s on 16 vCPUs (AMD EPYC).", "pydefect, finite-size charge corrections, 20 runs: 2 to 3 s each on 4 vCPUs, summing to 45 s.", "Its runs, timed or not, include those on the perfect crystal, and any on an element, but not those behind its hull of competing phases."]}}